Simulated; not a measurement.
{"formula": "Sr3Ag4Sn7", "space_group": "C2/m", "property": "Bader charges", "method": {"name": "r²SCAN, with Bader's analysis of the density", "program": "our DFT code", "known_error": "In our tests on over 100 crystals, our DFT code's and VASP's mean charges of an element differed by 0.01 e in the median, and by about 0.3 e at most, in perchlorates, where our DFT code's match a calculation with all the electrons."}, "notes": ["Sites are numbered by element in the order of the structure's list, and are given only where an element's atoms differ by 0.05 e or more.", "A Bader charge is not an oxidation state: in a salt it's usually smaller, and in an alloy it also counts how the atoms share the space.", "Our own script averages the atoms' charges, and gives any maximum of the density on a bond between two like atoms of a non-metal or metalloid to those atoms.", "Electrons between the atoms, as in an electride, count as an atom's unless the density has a maximum there.", "The values leave out spin–orbit coupling.", "The remaining notes are on the crystal's structure and ground state.", "r²SCAN puts grey tin, the reference for Sn, about 0.1 eV per atom too far below white tin, the metal (against the real difference in Mehl et al., arXiv:2010.07168). So a metal's formation energy can be about 0.1 eV too high for each Sn atom, as our fit to measured intermetallics also finds, with a wide scatter. That changes its energy above the hull only where elemental Sn is a competing phase."], "structure": {"cell": {"a": 17.436, "b": 4.81, "c": 10.844, "beta": 126.29}, "sites": [["Sr", "2a", 0, 0, 0], ["Sr", "4i", 0.3097, 0, 0.3206], ["Ag", "4i", 0.1436, 0, 0.4182], ["Ag", "4i", 0.3416, 0, 0.9591], ["Sn", "2c", 0, 0, 0.5], ["Sn", "4i", 0.1594, 0, 0.8976], ["Sn", "4i", 0.3388, 0, 0.7036], ["Sn", "4i", 0.4917, 0, 0.2838]], "relaxed_in": "r²SCAN", "starting_structure": "a calculated one from the Alexandria database"}, "values": {"mean_charges_e": {"Sr": 1.39, "Ag": -0.52, "Sn": -0.3}, "charges_of_unlike_sites_e": {"Ag1": -0.44, "Ag2": -0.61, "Sn1": -0.28, "Sn2": -0.29, "Sn3": -0.39, "Sn4": -0.22}, "mean_basin_volumes_Å3": {"Sr": 20.2, "Ag": 24.8, "Sn": 29.5}}, "ground_state": {"method": "r²SCAN", "program": "our DFT code", "energy_above_hull_meV_per_atom": 35, "magnetic_order": "none"}, "run_times": {"this_property": ["Our DFT code, r²SCAN single point with Bader charges (14 atoms, 240 k-points): 24 s on 16 vCPUs (AMD EPYC)."]}}